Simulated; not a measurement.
{"formula": "WFe14Al", "space_group": "P4/mmm", "property": "relaxed structure and formation energy", "method": {"name": "r²SCAN", "program": "dft", "known_error": "On magnetic metals in our tests, it missed measured formation enthalpies by 0.08 eV per atom and volumes by 2% on average. Its competing phases and elements may have used any of our builds. Put on one zero, their energies agreed within 0.13 meV per atom in nine of ten, but about one magnetic run in fifty ended in another state."}, "notes": ["A learned potential took the relaxation's first steps, and DFT finished it. No distortion of lower symmetry was looked for, except any that an order of spins or orbitals brings, so the crystal may be unstable against one.", "The values with spin–orbit coupling rest on a further run, with no atom moved and the spins started along c. All the others leave it out.", "The hull is built from a list of measured and predicted phases of these elements, in the same method. Most of those were relaxed by a learned potential and then loosely by DFT, which in a few left the potential's cell as it was.", "In our tests the cohesive energies of 22 transition metals missed by 0.4 eV per atom on average, and a compound carries its elements' errors in proportion.", "The states at the Fermi level are averaged over about 0.1 eV.", "A label such as Fe1 counts that element's sites, in the structure's order.", "The formation energy is relative to bcc W, ferromagnetic bcc Fe and fcc Al.", "Our list of phases has no other structure of this formula, so none was compared.", "r²SCAN puts the magnetic metals Cr, Fe and Co too low in energy beside many of their compounds, so one that has been made can seem unstable, most of all where that element is among its competing phases. In our tests, the formation energies of CoSb, Co₂P, Zr₂Co, HfCo₂, FeGe, FeSi and Cr₃Si lay about 0.1 to 0.2 eV per atom above measured ones, but those of Pt's alloys with Cr or Fe (CrPt₃, FePt, FePt₃ and Fe₃Pt) lay about as far below.", "The magnetic orders were compared without spin–orbit coupling, which is strong on W, and can change which is lowest.", "r²SCAN can give a metal moments that are too large, or that the real one lacks, and can choose the wrong order."], "structure": {"cell": {"a": 5.734, "c": 5.847}, "sites": [["W", "1a", 0, 0, 0], ["Fe", "1b", 0, 0, 0.5], ["Fe", "1d", 0.5, 0.5, 0.5], ["Fe", "2e", 0, 0.5, 0.5], ["Fe", "2f", 0, 0.5, 0], ["Fe", "8r", 0.2503, 0.2503, 0.2554], ["Al", "1c", 0.5, 0.5, 0]], "relaxed_in": "r²SCAN", "before_relaxation": {"source": "a calculated one from the Alexandria database", "space_group": "P4/mmm", "cell": {"a": 5.736, "c": 5.747}, "sites": [["W", "1a", 0, 0, 0], ["Fe", "1b", 0, 0, 0.5], ["Fe", "1d", 0.5, 0.5, 0.5], ["Fe", "2e", 0, 0.5, 0.5], ["Fe", "2f", 0, 0.5, 0], ["Fe", "8r", 0.25, 0.25, 0.2559], ["Al", "1c", 0.5, 0.5, 0]]}}, "values": {"formation_energy_eV_per_atom": -0.015, "energy_above_hull_meV_per_atom": 37, "cohesive_energy_eV_per_atom": 4.82, "band_gap_eV": 0.0, "states_at_fermi_level_per_eV_per_atom": 0.51, "unenhanced_sommerfeld_coefficient_mJ_per_K2_per_mol_of_atoms": 1.2, "density_g_per_cm3": 8.57, "volume_Å3_per_atom": 12.01, "magnetic_order": "ferrimagnetic", "kind_of_order_is_decided_in_this_method": true, "net_moment_μB_per_formula_unit": 34.11, "formation_energy_with_spin_orbit_eV_per_atom": -0.014, "band_gap_with_spin_orbit_eV": 0.0, "states_at_fermi_level_with_spin_orbit_per_eV_per_atom": 0.52, "dimensions_of_bonding": 3, "is_polar": false, "nearest_neighbours_Å": {"Fe–Fe": 2.48, "Fe–Al": 2.52, "W–Fe": 2.52}, "neighbours": {"W": "14 Fe (8 at 2.52, 4 at 2.87 and 2 at 2.92 Å)", "Fe1": "12 Fe (8 at 2.48 and 4 at 2.87 Å) and 2 W at 2.92 Å", "Fe2": "12 Fe (8 at 2.48 and 4 at 2.87 Å) and 2 Al at 2.92 Å", "Fe3": "14 Fe (8 at 2.48, 4 at 2.87 and 2 at 2.92 Å)", "Fe4": "10 Fe (8 at 2.52 and 2 at 2.92 Å), 2 W at 2.87 Å and 2 Al at 2.87 Å", "Fe5": "11 Fe (6 at 2.48 to 2.52 and 5 at 2.86 to 2.87 Å), 1 Al at 2.52 Å and 1 W at 2.52 Å", "Al": "14 Fe (8 at 2.52, 4 at 2.87 and 2 at 2.92 Å)"}, "lowest_mixture_of_other_formulas": [{"formula": "Fe", "share_of_atoms": 0.562}, {"formula": "Fe5Al", "space_group": "C2/m", "share_of_atoms": 0.375, "formation_energy_eV_per_atom": -0.138, "structure_is_by_analogy": true}, {"formula": "W", "share_of_atoms": 0.062}], "energy_above_that_mixture_meV_per_atom": 37}, "notes_on_the_results": {"notes": ["The relaxed crystal is itself among the listed phases, one from Alexandria."]}, "run_times": {"relaxation_and_ground_state": ["The learned potential PET-OMat, first guess at the structure, which DFT may not use (16 atoms): 12 s on 4 vCPUs (AMD EPYC).", "r²SCAN single point, 6 runs (spin-polarised): from 26 s (16 atoms, 48 k-points) to 7.8 min (32 atoms, 128 k-points, light settings) on 4 vCPUs, summing to 17 min.", "r²SCAN single point (16 atoms, 250 k-points, spin-polarised, light settings): 2.0 min on 16 vCPUs (Intel Xeon 6975P-C).", "r²SCAN relaxation (16 atoms, 200 k-points, spin-polarised, 7 steps): 4 s on one H100 GPU.", "r²SCAN relaxation, 3 runs (spin-polarised): from 42 s (16 atoms, 200 k-points, 4 steps) to 2.0 min (32 atoms, 100 k-points, 6 steps) on 4 vCPUs, summing to 4.3 min.", "r²SCAN single point, 19 runs (light settings): from 18 s (16 atoms, 250 k-points) to 4.0 min (32 atoms, 128 k-points, spin-polarised) on 4 vCPUs, summing to 22 min.", "r²SCAN single point, 2 runs (16 atoms, spin-polarised): 9 s (250 k-points, light settings) and 21 s (1,024 k-points) on 16 vCPUs (AMD EPYC).", "r²SCAN single point, 2 runs (spin-polarised): 4 s (16 atoms, 1,024 k-points) and 5 s (32 atoms, 486 k-points) on one H100 GPU.", "r²SCAN single point, with its SCF unconverged (16 atoms, 250 k-points, spin-polarised, light settings): 6.4 min on 4 vCPUs (Intel Xeon 6975P-C).", "r²SCAN single point with band energies (16 atoms, 1,024 k-points, bands at 115 k-points, spin-polarised): 42 s on 16 vCPUs (AMD EPYC).", "r²SCAN single point with density of states (16 atoms, 5×5×5 k-mesh, 10×10×10 k-mesh for the density of states, spin-polarised): 4 s on one H100 GPU.", "r²SCAN+SOC single point with density of states (16 atoms, 5×5×5 k-mesh, 10×10×10 k-mesh for the density of states): 70 s on 16 vCPUs (AMD EPYC).", "Together these used 4.5 vCPU-hours and 18 s of an H100."]}}